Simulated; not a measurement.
{"material": "Cr₃Ge on 4H-SiC(000-1)", "family": "contacts to silicon carbide", "design": {"semiconductor": "4H-SiC", "face": "(000-1)", "contact": "Cr3Ge"}, "name": "Cr₃Ge on 4H-SiC(000-1)", "semiconductor": "4H-SiC", "semiconductor_face": "(000-1)", "contact": "Cr3Ge", "contact_structure": "A15", "contact_space_group": "Pm-3n", "spin": "none, so any magnetic order is left out", "terminating_element": null, "segregated_element": null, "method": "Periodic cells of alternating semiconductor and contact, each with two interfaces and its own orientation of the contact, which takes the strain. The learned potential PET-MAD chose each cell's endings and arrangement. Our DFT code then relaxed all but the semiconductor's middle in r²SCAN (PAW, 480 eV). A barrier joins r²SCAN's Fermi level to the bulk's HSE06 band edges through the electrostatic potential in that middle, with spin–orbit coupling in the valence edge. It is the named face's, and the interface energy is the mean of that face's and the opposite one's. The interface energy is against the bulk semiconductor and the strained contact, whose strain energy is the learned potential's, at the chemical potentials given, which are in the middle of any range that is left free, and against the pure element for any added atoms. That with no reservoir has each cell at the potentials that favour it least, of those that the two crystals allow. A relaxation has settled once its forces are under 0.12 eV/Å and the next step promises under 0.03 eV, or once they are under 0.35 eV/Å and two steps have gained under 0.03 eV.", "check_against_measurements": {"summary": "This method failed its comparison with measurements on such contacts. Against 8 published barriers of cleanly laid or reacted contacts on bare 6H-SiC, it was 0.39 eV off (root mean square), and 0.18 eV too high on average. Seven more, on oxygen-covered 3C-SiC, were 0.71 eV too low. Over all 15, the difference between two contacts was 0.51 eV off, which is worse than the 0.41 eV of predicting none, and had the right sign in only 12 of 23 pairs that differ by 0.2 eV or more. Most compounds, and interface energies, are unchecked. The calculated gaps are 0.11 to 0.14 eV under the measured ones in Hara's thesis (Kyoto University). So these values are this method's, and aren't known to be a real contact's.", "properties": {}}, "notes": ["with one cell, the barrier is that of the arrangement found, and another search could give a different one", "on this polar face the barrier is rough, as the potential's slope in the semiconductor's middle is followed in a straight line to the face", "every interface is clean and at 0 K; the search lets the outer 3 to 4 Å of each crystal mix, which for a reactive metal can take up most or all of the contact, as that may be only 11 Å thick", "the search is short and can miss the lowest arrangement, and the barriers have no image lowering or band bending", "the k-mesh is shifted to leave out the zone's centre, so states at a band's very edge aren't sampled; a negative barrier means that the Fermi level lies in the band, and its size is rough", "VASP supplied the band edges' small steps from the k-mesh to the true extrema, and the spin–orbit shift", "the search could add or remove outer atoms, so the element that meets the contact needn't be the one that usually ends this face"], "electron_barrier_eV": 1.18, "hole_barrier_eV": 1.96, "hse06_band_gap_eV": 3.14, "interface_energy_J_per_m2": 2.38, "interface_energy_with_no_reservoir_J_per_m2": 2.83, "values_are": "means over the cells", "cells_without_a_result": 0, "barrier_standard_error_eV": 0.27, "barrier_standard_error_is": "from the 0.27 eV by which such a contact's cells usually scatter", "chemical_potentials_against_the_elements_eV": {"Si": -0.36, "C": -0.36, "Cr": -0.07, "Ge": -0.22}, "cells": [{"contact_face": "(111)", "contact_strains_percent": [-4.3, -4.3], "area_angstrom2": 32.8, "formula": "C32Cr31Ge10Si37", "electron_barrier_eV": 1.18, "hole_barrier_eV": 1.96, "interface_energy_J_per_m2": 2.38, "rough_electron_barrier_at_the_opposite_face_eV": 1.54, "k_mesh": [6, 6, 1], "largest_force_eV_per_angstrom": 0.031, "relaxation_settled": true, "thickest_mixed_layer_angstrom": 0.0, "contact_atoms": 41, "contact_atoms_over_3.6_angstrom_from_the_semiconductors": 29, "structure_from_the_learned_potential": {"lattice_angstrom": [[6.152, 0.0, 0.0], [3.076, 5.327, 0.0], [-0.507, 1.618, 36.746]], "species": ["Ge", "Cr", "Cr", "Cr", "Ge", "Cr", "Cr", "Cr", "Ge", "Cr", "Si", "Si", "Si", "Si", "C", "C", "C", "C", "Si", "Si", "Si", "Si", "C", "C", "C", "C", "Si", "Si", "Si", "Si", "C", "C", "C", "C", "Si", "Si", "Si", "Si", "C", "C", "C", "C", "Si", "Si", "Si", "Si", "C", "C", "C", "C", "Si", "Si", "Si", "Si", "C", "C", "C", "C", "Si", "Si", "Si", "Si", "C", "C", "C", "C", "Si", "Si", "Si", "Si", "C", "C", "C", "C", "Si", "Si", "Si", "Si", "Si", "Cr", "Cr", "Cr", "Ge", "Cr", "Cr", "Cr", "Ge", "Cr", "Cr", "Cr", "Ge", "Cr", "Cr", "Cr", "Ge", "Cr", "Cr", "Cr", "Ge", "Cr", "Cr", "Cr", "Ge", "Cr", "Cr", "Cr", "Ge", "Cr", "Cr", "Cr"], "cartesian_positions_angstrom": [[2.054, 1.056, -15.213], [5.912, 1.5, -14.582], [5.84, 4.154, -14.54], [3.629, 2.827, -14.513], [8.103, 4.704, -13.744], [4.284, 5.128, -13.124], [1.519, 2.412, -13.086], [3.22, 0.935, -12.942], [5.265, 2.711, -12.607], [3.113, 3.481, -11.953], [3.052, 0.063, -10.503], [7.61, 2.632, -10.449], [0.03, 0.003, -10.417], [4.65, 2.642, -10.249], [3.063, 3.527, -9.78], [4.635, 0.86, -9.76], [6.156, 3.611, -9.754], [1.525, 0.895, -9.738], [3.07, 3.547, -7.888], [1.534, 0.892, -7.873], [6.157, 3.573, -7.872], [4.62, 0.878, -7.869], [3.079, 1.773, -7.256], [4.606, 4.441, -7.255], [6.15, 1.789, -7.253], [7.697, 4.438, -7.244], [3.077, 1.777, -5.356], [4.611, 4.441, -5.356], [6.151, 1.781, -5.356], [7.693, 4.44, -5.35], [4.615, 0.889, -4.722], [6.151, 3.555, -4.722], [1.537, 0.89, -4.725], [3.077, 3.551, -4.72], [4.614, 0.888, -2.832], [6.152, 3.552, -2.832], [1.538, 0.888, -2.832], [3.076, 3.552, -2.832], [0.0, 0.0, -2.209], [7.69, 2.664, -2.209], [6.152, 5.327, -2.209], [4.614, 2.664, -2.209], [0.0, 0.0, -0.315], [7.69, 2.664, -0.315], [6.152, 5.327, -0.315], [4.614, 2.664, -0.315], [4.614, 0.888, 0.315], [6.152, 3.552, 0.315], [1.538, 0.888, 0.315], [3.076, 3.552, 0.315], [4.614, 0.888, 2.203], [6.152, 3.552, 2.203], [1.538, 0.888, 2.203], [3.076, 3.552, 2.203], [3.076, 1.776, 2.826], [4.614, 4.44, 2.826], [6.152, 1.776, 2.826], [7.69, 4.44, 2.826], [3.088, 1.782, 4.726], [4.614, 4.439, 4.7], [6.152, 1.761, 4.726], [7.677, 4.446, 4.726], [4.613, 0.887, 5.405], [6.131, 3.538, 5.34], [1.559, 0.876, 5.34], [3.074, 3.575, 5.34], [6.103, 3.513, 7.214], [3.068, 3.609, 7.215], [1.592, 0.861, 7.215], [4.613, 0.885, 7.336], [1.538, 2.66, 7.73], [6.181, 5.234, 7.911], [4.52, 2.681, 7.912], [0.062, 0.069, 7.912], [7.69, 2.665, 9.552], [6.123, 4.813, 9.82], [4.19, 2.946, 9.82], [0.463, 0.23, 9.821], [4.617, 0.886, 10.929], [2.245, 1.259, 11.25], [2.408, 3.972, 11.251], [6.125, 2.754, 11.252], [4.618, 4.438, 12.184], [6.14, 0.913, 12.766], [6.957, 4.879, 12.765], [3.835, 2.188, 12.767], [1.543, 2.661, 13.322], [5.392, 3.105, 14.124], [3.08, 4.429, 14.126], [2.305, 0.443, 14.127], [4.617, 0.884, 14.78], [3.046, 2.658, 15.448], [6.942, 3.963, 15.448], [0.788, 1.357, 15.449], [4.618, 4.436, 16.137], [8.447, 4.899, 16.81], [3.105, 0.886, 16.811], [5.374, 2.193, 16.812], [1.542, 2.661, 17.49], [6.138, 4.433, 18.163], [0.78, 0.424, 18.163], [3.858, 3.119, 18.164], [4.617, 0.886, 18.852], [2.292, 1.345, 19.512], [6.18, 2.66, 19.512], [2.3, 3.977, 19.515], [4.624, 4.443, 20.178], [6.124, 0.866, 20.916], [3.87, 2.214, 20.876], [6.943, 4.916, 20.9]]}, "structure_relaxed_in_r2scan": {"lattice_angstrom": [[6.152, 0.0, 0.0], [3.076, 5.327, 0.0], [-0.444, 1.611, 36.764]], "species": ["Ge", "Cr", "Cr", "Cr", "Ge", "Cr", "Cr", "Cr", "Ge", "Cr", "Si", "Si", "Si", "Si", "C", "C", "C", "C", "Si", "Si", "Si", "Si", "C", "C", "C", "C", "Si", "Si", "Si", "Si", "C", "C", "C", "C", "Si", "Si", "Si", "Si", "C", "C", "C", "C", "Si", "Si", "Si", "Si", "C", "C", "C", "C", "Si", "Si", "Si", "Si", "C", "C", "C", "C", "Si", "Si", "Si", "Si", "C", "C", "C", "C", "Si", "Si", "Si", "Si", "C", "C", "C", "C", "Si", "Si", "Si", "Si", "Si", "Cr", "Cr", "Cr", "Ge", "Cr", "Cr", "Cr", "Ge", "Cr", "Cr", "Cr", "Ge", "Cr", "Cr", "Cr", "Ge", "Cr", "Cr", "Cr", "Ge", "Cr", "Cr", "Cr", "Ge", "Cr", "Cr", "Cr", "Ge", "Cr", "Cr", "Cr"], "cartesian_positions_angstrom": [[1.979, 1.072, -15.223], [5.833, 1.501, -14.625], [5.769, 4.182, -14.577], [3.561, 2.788, -14.516], [8.073, 4.647, -13.791], [4.223, 5.13, -13.132], [1.472, 2.371, -13.055], [3.135, 0.792, -12.954], [5.202, 2.699, -12.647], [3.101, 3.469, -11.936], [3.043, 0.059, -10.51], [7.592, 2.609, -10.451], [0.023, 0.005, -10.415], [4.64, 2.635, -10.249], [3.05, 3.521, -9.788], [4.625, 0.858, -9.759], [6.146, 3.596, -9.758], [1.519, 0.884, -9.728], [3.069, 3.542, -7.883], [1.529, 0.887, -7.865], [6.154, 3.569, -7.872], [4.621, 0.875, -7.869], [3.077, 1.769, -7.251], [4.604, 4.436, -7.25], [6.147, 1.786, -7.244], [7.695, 4.435, -7.242], [3.077, 1.774, -5.354], [4.61, 4.438, -5.355], [6.152, 1.78, -5.354], [7.693, 4.438, -5.35], [4.615, 0.887, -4.72], [6.151, 3.554, -4.719], [1.537, 0.887, -4.722], [3.076, 3.549, -4.718], [4.614, 0.888, -2.832], [6.152, 3.552, -2.832], [1.538, 0.888, -2.832], [3.076, 3.552, -2.832], [0.0, 0.0, -2.209], [7.69, 2.664, -2.209], [6.152, 5.327, -2.209], [4.614, 2.664, -2.209], [0.0, 0.0, -0.315], [7.69, 2.664, -0.315], [6.152, 5.327, -0.315], [4.614, 2.664, -0.315], [4.614, 0.888, 0.315], [6.152, 3.552, 0.315], [1.538, 0.888, 0.315], [3.076, 3.552, 0.315], [4.614, 0.888, 2.203], [6.152, 3.552, 2.203], [1.538, 0.888, 2.203], [3.076, 3.552, 2.203], [3.076, 1.776, 2.826], [4.614, 4.44, 2.826], [6.152, 1.776, 2.826], [7.69, 4.44, 2.826], [3.088, 1.784, 4.726], [4.614, 4.44, 4.701], [6.153, 1.761, 4.727], [7.677, 4.446, 4.727], [4.614, 0.888, 5.395], [6.13, 3.536, 5.338], [1.562, 0.877, 5.338], [3.073, 3.578, 5.338], [6.105, 3.514, 7.216], [3.067, 3.611, 7.216], [1.594, 0.866, 7.216], [4.614, 0.888, 7.324], [1.538, 2.664, 7.732], [6.185, 5.235, 7.909], [4.517, 2.681, 7.908], [0.063, 0.075, 7.909], [7.69, 2.664, 9.548], [6.162, 4.804, 9.825], [4.156, 2.914, 9.824], [0.446, 0.271, 9.824], [4.614, 0.887, 10.948], [2.273, 1.26, 11.216], [2.389, 4.0, 11.216], [6.106, 2.728, 11.214], [4.615, 4.438, 12.128], [6.148, 0.907, 12.757], [6.939, 4.876, 12.756], [3.827, 2.204, 12.758], [1.536, 2.663, 13.299], [5.391, 3.114, 14.095], [3.079, 4.43, 14.093], [2.296, 0.444, 14.092], [4.614, 0.888, 14.753], [3.051, 2.654, 15.426], [6.937, 3.979, 15.428], [0.776, 1.356, 15.427], [4.614, 4.438, 16.116], [8.447, 4.897, 16.79], [3.095, 0.891, 16.788], [5.376, 2.2, 16.791], [1.54, 2.665, 17.465], [6.139, 4.433, 18.162], [0.778, 0.434, 18.154], [3.852, 3.118, 18.153], [4.62, 0.891, 18.848], [2.288, 1.343, 19.499], [6.174, 2.666, 19.5], [2.295, 3.981, 19.507], [4.607, 4.438, 20.179], [6.132, 0.857, 20.928], [3.852, 2.204, 20.897], [6.927, 4.915, 20.879]]}}], "notes_on_the_results": {"notes": ["the search could add or remove atoms at the chemical potentials given, as if from a reservoir, and the interface energy includes what that gained; had the two crystals been their only source, with pure elements left over, the same cells would give 2.83 J/m², or less if those elements reacted in turn"]}, "run_times": ["structure search with the learned potential PET-MAD (110 atoms): 632 s on 16 vCPUs (AMD EPYC).", "r²SCAN relaxation in our DFT code (110 atoms): 333 s on 16 vCPUs (AMD EPYC).", "r²SCAN single point in our DFT code (110 atoms): 583 s on 16 vCPUs (AMD EPYC)."]}